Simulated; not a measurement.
{"material": "amorphous Hf₉₀Al₅La₅ oxide", "nominal_atomic_percent": {"Al": 1.69, "Hf": 30.51, "La": 1.69, "O": 66.1}, "how_its_cells_were_made": "The learned potential PET-MAD-S 1.6 cooled 6 melts of about 99 atoms (starting temperature 4300 to 4500 K) at 94 to 99 K/ps, with its pressure corrected to DFT's, to 45% of their starting temperature, and then to 300 K in a few ps. VASP, in r²SCAN+rVV10 without spin, then relaxed each glass's atoms and volume at 0 K. Springs kept the hot anions from pairing. So fast a quench leaves more disorder than a real glass has, and the composition may really crystallise or unmix.", "cell": "Number 3 of 6. One cell's values scatter about the glass's.", "atoms_in_the_cell": {"Al": 2, "Hf": 30, "La": 2, "O": 66}, "structure": {"method": "A learned potential's quench, last relaxed in r²SCAN+rVV10 by our DFT code.", "cubic_cell_side_angstrom": 10.837, "positions_angstrom": {"Al": [[2.48, 2.7, 2.1], [9.54, 3.51, 9.76]], "Hf": [[1.06, 10.78, 4.42], [4.22, 10.66, 2.3], [0.75, 8.45, 7.54], [6.8, 1.17, 8.26], [10.69, 6.28, 10.16], [4.76, 1.96, 10.71], [8.0, 3.56, 6.49], [2.28, 1.61, 7.59], [6.35, 10.09, 5.48], [8.87, 1.15, 4.56], [10.1, 2.61, 1.97], [4.26, 1.64, 5.07], [3.42, 4.95, 4.19], [10.25, 8.62, 1.6], [8.49, 9.06, 8.54], [4.28, 9.86, 8.07], [4.5, 3.97, 8.11], [0.42, 5.57, 3.51], [0.94, 4.58, 7.1], [9.2, 6.51, 6.82], [8.97, 8.37, 4.45], [5.8, 8.55, 0.28], [2.55, 7.34, 1.58], [3.3, 6.82, 8.89], [4.96, 5.07, 0.89], [7.9, 0.41, 0.43], [6.56, 2.75, 3.1], [9.99, 1.09, 7.73], [8.22, 5.88, 1.41], [6.02, 6.88, 6.48]], "La": [[1.19, 0.16, 10.65], [3.22, 8.39, 4.97]], "O": [[7.48, 7.42, 7.79], [6.22, 3.07, 7.47], [4.37, 6.25, 5.33], [6.24, 10.2, 1.39], [3.75, 3.4, 1.1], [10.47, 9.37, 3.48], [9.74, 4.55, 2.44], [0.64, 6.37, 1.39], [3.53, 3.01, 6.46], [7.14, 10.08, 7.4], [1.8, 4.1, 2.94], [6.79, 1.83, 10.31], [3.14, 1.53, 3.3], [1.07, 2.1, 1.25], [6.29, 1.34, 4.61], [1.42, 7.39, 9.47], [9.29, 7.37, 0.31], [7.49, 9.26, 10.29], [0.66, 1.56, 8.96], [5.47, 1.65, 1.88], [5.24, 4.0, 10.02], [5.01, 5.96, 8.03], [0.12, 4.5, 9.21], [1.21, 9.2, 5.72], [4.72, 10.26, 4.27], [8.24, 1.58, 2.37], [8.78, 2.8, 8.36], [7.39, 5.44, 6.12], [9.45, 2.22, 0.14], [6.41, 6.7, 0.73], [8.16, 1.43, 6.5], [2.39, 9.88, 3.22], [10.47, 9.94, 8.41], [1.28, 8.85, 0.96], [10.65, 1.45, 3.55], [5.05, 0.56, 6.78], [2.5, 0.68, 5.75], [0.67, 2.59, 6.82], [9.49, 8.51, 6.43], [8.94, 4.95, 10.62], [9.8, 7.37, 8.68], [8.04, 10.22, 4.32], [4.14, 8.68, 1.58], [7.0, 8.08, 5.04], [4.83, 3.49, 4.11], [8.52, 0.37, 9.13], [9.71, 10.35, 0.83], [10.33, 0.41, 5.83], [4.64, 8.41, 9.47], [0.5, 6.56, 6.98], [3.54, 2.36, 9.02], [3.39, 0.59, 0.61], [9.72, 4.55, 6.76], [2.47, 10.59, 8.43], [2.65, 5.0, 8.18], [2.85, 8.18, 7.47], [1.99, 6.9, 3.51], [3.55, 6.35, 0.05], [4.02, 5.86, 2.5], [5.08, 8.75, 6.51], [1.57, 4.95, 5.2], [8.72, 7.44, 2.65], [8.21, 3.13, 4.51], [5.25, 0.26, 9.34], [9.88, 6.49, 4.77], [6.72, 4.44, 1.94]]}}, "density": {"method": "The volume that VASP's r²SCAN+rVV10 gave after the learned potential's quench.", "known_error": "It was 4% from the measured density (root mean square) in 45 oxide glasses and dense films.", "g_per_cm3": 8.8}, "thermal_conductivity": {"method": "Calculated by the harmonic theory of Allen and Feldman, in r²SCAN+rVV10 without spin, by our plane-wave PAW DFT code. That relaxed the cell's atoms again at its volume, to 0.003 eV/Å, and found its force constants by perturbation theory, at 500 eV and Γ. They were interpolated to 4×4×4 wavevectors, with the long-ranged forces of the Born charges. A mode's diffusivity sums its couplings to the others by the heat flux, and we gave that sum's delta function a Gaussian's standard deviation of 1.1 meV, which is four spacings of the lower half of the modes. The modes have Bose–Einstein statistics, and the structure is frozen at every temperature. Anharmonicity, the long free paths of sound waves, any electrons' heat and a film's interfaces are left out.", "known_error": "It usually reads low, and it failed its check on films. For about 55 bulk oxide glasses at room temperature, it gave a median 0.8 of the measured value, and 0.65 to 1.1 for eight in ten. About a quarter of those were measured as diffusivities, which we multiplied by our own heat capacities. For 19 oxide and nitride films the median was 0.8 too, but that range was 0.5 to 1.6, and it predicted the changes between one laboratory's films no better than assuming none. In–Zn and In–Ga–Zn oxides read 0.45 to 0.75, and no oxide of Hf or Zr could be checked. Other temperatures are nearly unchecked, and the cold values can be much lower still, as Si₃N₄'s was at 100 K.", "at_300_k_w_per_m_k": 0.829, "along_x_y_and_z_at_300_k_w_per_m_k": [0.857, 0.832, 0.8], "by_temperature_w_per_m_k": {"100 K": 0.411, "150 K": 0.566, "200 K": 0.683, "250 K": 0.768, "300 K": 0.829, "400 K": 0.907, "500 K": 0.95, "600 K": 0.976}}, "dielectric_response": {"method": "Perturbation theory in r²SCAN+rVV10 by our DFT code, on a shifted 2×2×2 mesh, with the ions' part from the harmonic modes at Γ. One soft mode can dominate that part in a cell.", "known_error": "These weren't themselves checked against measurements. In 356 oxide cells both constants were a median 2% above those of a method in VASP, whose static constant erred by about 25% against measured oxides. That one was 1.6 to 1.8 times too high for five of nine films with much La or Zr, and only 0.4 to 0.6 of the four highest measured constants, those of Nb₂O₅, SrTa₂O₆, LaLuO₃ and a bismuth borate.", "electronic_dielectric_constant": 4.21, "static_dielectric_constant": 17.3, "mean_born_charges_e": {"Al": 3.06, "Hf": 4.96, "La": 4.26, "O": -2.48}}, "run_times": ["r²SCAN+rVV10 relaxation, perturbation theory with a field and Allen–Feldman sums in our DFT code (100 atoms): 803 s on 16 vCPUs (AMD EPYC)."]}